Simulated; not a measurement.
{"formula": "Ag2HgSnSe4", "space_group": "Pmn2_1", "property": "point defect", "of": {"defect": "Sr on Ag's site"}, "method": {"name": "HSE06 supercell at one k-point, with the atoms relaxed from where r²SCAN+rVV10 left them after a search in PBEsol, and corrected for its size, with r²SCAN+rVV10's changes of energy in a larger supercell of 96 atoms", "program": "VASP 6.6.1, with our DFT code for the band gap and the permittivities, and pydefect 0.10.1 for the correction", "known_error": "Twenty donors' levels were 0.13 eV from measured ones on average, but the eight deeper than 0.1 eV were 0.3 off and the worst 1.2; those tests had no larger supercell, no relaxation in the hybrid and no host whose gap r²SCAN closes."}, "notes": ["Charges from +1 to −1 were calculated, in a supercell of 48 atoms whose images lie 10.3 Å apart. There, at one mean-value k-point, away from Γ, VASP relaxed 15 defect structures with PBEsol, and then, with r²SCAN+rVV10, the best at each charge that the defect held. A relaxation stops, often at its first step in the second functional, once it is predicted to gain under 4 meV more in the first or 8 meV in the second, and that gain is counted. One that runs out of steps may have up to 50 meV left. The size correction (after Kumagai and Oba) uses a static permittivity taken as 12.4 to 16.6 by axis. In our DFT code's perturbation theory with r²SCAN a polar vibration is too near zero in frequency to fix the permittivity, and that vibration is taken as real and very soft. That functional gives this crystal next to no gap, so the permittivity is a rough one, from a coarse k-mesh that avoids the points of high symmetry.", "A shallow level's depth isn't the hybrid's own, since the model takes its mass and permittivity from the study in r²SCAN.", "The remaining notes are on the crystal's structure and ground state.", "r²SCAN+rVV10 puts Cu's and Ag's filled d levels too high, so such a compound's gap is typically 0.6 to 1.1 eV too narrow, and can close."], "caution": "Some of these results are doubtful; see the notes after them.", "values": {"host_band_gap_eV": 0.47, "stable_charges": [1, 0], "transition_levels": [{"charges": "+1/0", "above_valence_band_eV": 0.47, "below_conduction_band_eV": 0.0, "kind": "shallow donor"}]}, "structure": {"cell": {"a": 8.386, "b": 7.45, "c": 7.073}, "sites": [["Ag", "4b", 0.2438, 0.1794, 0], ["Hg", "2a", 0, 0.3518, 0.4695], ["Sn", "2a", 0, 0.6678, 0.9791], ["Se", "2a", 0, 0.3489, 0.8529], ["Se", "2a", 0, 0.6828, 0.3408], ["Se", "4b", 0.2554, 0.1562, 0.3665]], "relaxed_in": "r²SCAN+rVV10", "starting_structure": "a measured one from the Crystallography Open Database"}, "ground_state": {"method": "r²SCAN+rVV10", "program": "our DFT code", "energy_above_hull_meV_per_atom": 14, "magnetic_order": "none"}, "notes_on_the_results": {"notes": ["VASP then relaxed the perfect cell and three of the defect's structures in HSE06, on the same lattice but without dispersion forces. The perfect cell's atoms moved by up to 0.05 Å, which gained 0.09 eV, and the defect's structures were given the same moves beforehand. The valence-band top is the perfect cell's highest level, moved by r²SCAN's step from its k-point to the true top. The gap of 0.47 eV is HSE06's by our DFT code on r²SCAN's structure, plus the 0.04 eV by which relaxing widened it at the cell's k-point. Spin–orbit coupling is left out, and may narrow that gap by up to a few tenths of an eV.", "With r²SCAN+rVV10, VASP also relaxed the states that are stable or nearly so in a larger supercell, of 96 atoms whose images lie 13.3 Å apart, and corrected them likewise. That changed their energies by −0.01 eV at +1. HSE06 wasn't run in that cell, and its energies at those charges are given the same changes.", "As the Fermi level rises through the gap, the defect's charge goes from +1 to 0. (+1/0) is shallow: no deeper state of its electron was found, and a hydrogen-like model with a calculated band mass of 0.097 free-electron masses binds it by under 0.01 eV. No negative state was found to be stable in the gap.", "Counting from the valence-band top, the study from r²SCAN+rVV10's energies, in HSE06's gap of 0.43 eV on r²SCAN's structure, has (+1/0) shallow, under 0.01 eV from the conduction-band bottom by a hydrogen-like model.", "At a charge of +1, it has 4 Se at 2.92 to 2.96 Å, where Ag had 4 Se at 2.62 to 2.68 Å, and lies 0.3 Å off the site.", "In HSE06 some of the charge is in a band at a charge of 0, so that state is left out.", "The defect's own relaxation in HSE06 gained 0.01 eV at +1 and 0.12 eV at −1.", "At a charge of −1 the extra electrons spread widely from each of the search's usual starting structures that settled in PBEsol, whose conduction band lies too low. So four distorted starting structures were relaxed again at a k-point where that band lies 0.27 eV higher. The lowest structure that kept those electrons localised was relaxed in r²SCAN+rVV10 at the usual k-point, and kept them there too.", "These further numbers aren't settled. A state at a charge of 0 isn't counted, since some of the charge is in a band. If it is counted, then by HSE06's own states, at +1, 0 and −1, (+1/0) lies 0.98 eV inside the conduction band. The energy of so spread an electron depends on the cell. At its one k-point, the perfect crystal's lowest empty level lies 1.20 eV above the conduction-band bottom, and the electron gains up to 0.10 eV by exchange with itself.", "With so narrow a gap in r²SCAN the bands are far from parabolic, so the band mass is rough, and so is a shallow level's depth. Only the nearest neighbours are listed, so longer bonds may be left out.", "In r²SCAN+rVV10 the crystal's bands meet or nearly do, so its step to the valence-band top is rough."]}, "run_times": {"this_property": ["Our DFT code, r²SCAN single point, 2 runs (16 atoms): 23 s (24 k-points) and 72 s (200 k-points) on 4 vCPUs (Intel Xeon).", "Our DFT code, r²SCAN single point with band energies (16 atoms, 120 k-points, bands at 127 k-points): 4 s on one H100 GPU.", "Our DFT code, r²SCAN single point with band energies, 2 runs (16 atoms, 120 k-points): 14 s (bands at 20 k-points) and 31 s (bands at 18 k-points) on 16 vCPUs.", "Our DFT code, r²SCAN single point with band energies (16 atoms, 54 k-points, bands at 4 k-points): 40 s on 4 vCPUs (Intel Xeon).", "Our DFT code, HSE06 single point with band energies, 2 runs (16 atoms, 36 k-points): 3.4 min (bands at 4 k-points) and 12 min (bands at 3 k-points) on 16 vCPUs (AMD EPYC).", "Our DFT code, HSE06 single point (16 atoms, 36 k-points): 9.7 min on 16 vCPUs (Intel Xeon).", "Our DFT code, r²SCAN DFPT permittivity and Born charges with their ground state (16 atoms, 3×3×3 k-mesh): 6.3 min on 16 vCPUs (AMD EPYC).", "Our DFT code, r²SCAN DFPT Γ-point phonons with their ground state (16 atoms, 3×3×3 k-mesh): 76 min on 16 vCPUs (AMD EPYC).", "pydefect, finite-size charge corrections, 18 runs: 2 to 3 s each on 4 vCPUs, summing to 37 s.", "Its runs, timed or not, include those on the perfect crystal, and the semilocal search for the defect's structures."]}}